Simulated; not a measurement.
{"step": "Al(C2H5)2Br* → Al(C2H5)Br* + C2H5*", "face": "Al₃Sc(111)", "about": "Part of a network of reactions for the thermal atomic layer deposition of Al3Sc on itself. The slab was cut from the crystal at rev-vdW-DF2's lattice (a = 4.094 Å), and is 7.3 Å thick, with its lowest 50% of atoms held and Al and Sc outermost. In rev-vdW-DF2 it had the lowest surface energy of 9 endings of 5 low-index faces that aren't polar, each in its smallest cell, at chemical potentials midway between those of the film's equilibria with its two neighbouring solids. In rev-vdW-DF2's tests of this slab with Cl, CO and an adatom, a finer k-mesh than the energies' moved an energy of adsorption by up to 0.03 eV (2.3%), a wider cell (where the site was the same) by 0.04 eV (2.8%), and more held layers by 0.11 eV (7.6%), where the percentages are of those energies' mean size.", "method": "Plane-wave PAW DFT in our DFT code. rev-vdW-DF2 made the structures and vibrations, from starts that learned potentials proposed, and r²SCAN+rVV10, optB88-vdW and RPBE are single points on those structures. optB88-vdW is close kin to rev-vdW-DF2, so their agreement shows little, and RPBE has no dispersion, so it binds large fragments too weakly. A star marks what is adsorbed. Each fragment is alone in its cell on a clean face, where a film that grows is crowded and rough. Energies are electronic, with no zero-point energy unless they say so. The slab is Al48Sc16, with its lowest 32 atoms held, in a cell of 1.16 nm² by 25 Å, with a dipole correction. Its k-mesh is 2×2 shifted for structures and 3×3 shifted for energies, which are extrapolated from a Gaussian smearing of 0.2 eV. Each energy had a search for lower electronic states. rev-vdW-DF2's also tested for a magnet, and the other methods have spin only where it found one. Wavenumbers are with the slab held still, so by the reduced mass the stretch of a bond to one of its atoms is too low, by up to about half where that atom is much the lighter. Reactants and products are each at their lowest found, and apart, from runs that aren't among those timed here. Free molecules and solids were relaxed in rev-vdW-DF2 too, in cells and meshes of their own, and each method has one cutoff for them and the slab. Atoms count as bonded within 1.22 times the sum of their covalent radii plus 0.1 Å, and hollows of different stacking aren't told apart.", "search": "The learned potential PET-MAD began 18 scans and 40 guesses with the bonds half made, and refined the lowest, which it also tried at 24 other places. Another learned potential climbed from 32 copies of the lowest tops. DFT tried 4 of the lowest paths, and a lower one may exist. Moves between sites and conformers are taken to be faster than the step. One calculator jumped between all these structures, which is the likely cause of any warning on its trajectory's energy.", "known_errors": ["Against 15 barriers of small molecules on Ru, Rh, Ir and NiAl, derived from measurements (three are those of functionals that match molecular beams, one of them RPBE), the mean absolute error was 0.41 eV (46% of the mean size) in rev-vdW-DF2, 0.50 (55%) in r²SCAN+rVV10, 0.35 (39%) in optB88-vdW and 0.16 (18%) in RPBE. On average rev-vdW-DF2 put the 7 from the gas 0.56 eV (77%) too low, the 5 splittings on the surface 0.29 eV (31%) too low and the 3 recombinations 0.28 eV (22%) too high. In rev-vdW-DF2, 29 differences between them of over 0.2 eV (0.87 on average) were 58% off, and 86% had the right sign. So rev-vdW-DF2 missed our pass mark (0.2 eV and 25%, with differences under 50% off and 85% right in sign). RPBE met it. Trends between faces are barely tested. No measured case had a halogen, a precursor or a large ligand, or was on Mo or a silicide.", "In all 26 whole reactions that were checked against tabulated enthalpies (of metal halides, carbonyls and RuO₄), all four methods put the way from the gaseous precursor to the film too far uphill, by a mean 1.6 to 1.9 eV a molecule (47% to 57% of the mean size). Their spread doesn't show this error, and how it's shared among the steps is unknown.", "A random 162 steps were searched again on PET-MAD alone, about three times as hard and from another seed. In rev-vdW-DF2 its top was over 0.1 eV lower (about 14% of a typical barrier) in 24, and that much higher in 11. Only 10 of the lower ones were converged saddles that lead to the products, and those were at most 0.5 eV lower.", "As a test of the program alone, VASP made r²SCAN+rVV10 single points on the same structures for 1099 steps of smaller fragments without spin. Its barriers differed from our DFT code's by a mean 0.004 eV (0.6% of their mean size), and by at most 0.03."], "outcome": "The top is a saddle that was converged on DFT's forces, with a negative curvature along its mode. DFT relaxations from its two sides gave the structures before and after it. Those could stop at 0.05 eV/Å, so either may be a shelf and no true minimum.", "top_above_the_reactants_eV": {"rev-vdW-DF2": 0.51, "r²SCAN+rVV10": 0.47, "optB88-vdW": 0.56, "RPBE": 0.61, "range": "0.14 eV, 26% of their mean size (0.09 eV without RPBE)"}, "top_above_the_free_molecule_eV": {"rev-vdW-DF2": -1.23, "r²SCAN+rVV10": -1.31, "optB88-vdW": -1.24, "RPBE": 0.09, "range": "1.40 eV, 145% of their mean size (0.08 eV without RPBE)", "signs": "differ, but only by RPBE's"}, "reaction_energy_eV": {"rev-vdW-DF2": -0.09, "r²SCAN+rVV10": -0.2, "optB88-vdW": -0.01, "RPBE": -0.12, "range": "0.19 eV, 181% of their mean size (0.19 eV without RPBE)", "signs": "too near zero to tell"}, "rates": {"about": "By transition-state theory, at kT/h over the highest in free energy of the top and the two sides, with no tunnelling, diffusion or count of equivalent paths. Where two fragments meet, a constant is per site, and is to be multiplied by both coverages. The adsorbate's atoms vibrate harmonically on a rigid slab, with imaginary modes and those under 50 cm⁻¹ raised to that, which understates the entropy of what is loosely bound.", "°C": [200, 300, 400], "forward": {"rev-vdW-DF2_zero_point_change_to_the_top_eV": 0.0, "rev-vdW-DF2_prefactor_over_the_top_at_300_°C_per_s": "9.1e+11", "log10_rate_constant_per_s": {"rev-vdW-DF2": [6.6, 7.5, 8.2], "r²SCAN+rVV10": [7.0, 7.9, 8.5], "optB88-vdW": [6.0, 7.1, 7.8], "RPBE": [5.4, 6.6, 7.4], "range": [1.6, 1.3, 1.1], "range_without_RPBE": [1.0, 0.8, 0.7]}}, "backward": {"rev-vdW-DF2_zero_point_change_to_the_top_eV": -0.02, "rev-vdW-DF2_prefactor_over_the_top_at_300_°C_per_s": "2.6e+12", "log10_rate_constant_per_s": {"rev-vdW-DF2": [6.2, 7.3, 8.1], "r²SCAN+rVV10": [5.6, 6.8, 7.6], "optB88-vdW": [6.6, 7.6, 8.4], "RPBE": [4.8, 6.2, 7.1], "range": [1.8, 1.4, 1.3], "range_without_RPBE": [1.0, 0.8, 0.8]}}, "from_the_gas": {"about": "Of an ideal gas that is trapped at every collision, and then either leaves or takes this step, on 15 sites a nm².", "collisions_per_site_and_s_at_10_Pa": [6300.0, 5700.0, 5300.0], "log10_chance_per_collision": {"rev-vdW-DF2": [0.0, 0.0, 0.0], "r²SCAN+rVV10": [0.0, 0.0, 0.0], "optB88-vdW": [0.0, 0.0, 0.0], "RPBE": [-6.8, -6.5, -6.3], "range": [6.8, 6.5, 6.3], "range_without_RPBE": [0.0, 0.0, 0.0]}}}, "in_rev-vdW-DF2": {"apart": {"Al(C2H5)2Br*": "Al to 2 Al and 1 Sc; Br to 1 Sc", "Al(C2H5)Br*": "Al to 2 Al and 1 Sc; Br to 1 Sc", "C2H5*": "C to 1 Al and 1 Sc; C to 1 Sc"}, "along_the_path": {"before": {"eV_against_the_top_on_the_structures_mesh": -0.45, "parting_Al1–C10_Å": 2.01, "bonded": "Al to 2 Al and 1 Sc; Br to 1 Sc"}, "top": {"eV_against_the_top_on_the_structures_mesh": 0.0, "parting_Al1–C10_Å": 2.71, "bonded": "Al to 2 Al and 1 Sc; Br to 1 Sc; C to 1 Al; C to 1 Sc"}, "after": {"eV_against_the_top_on_the_structures_mesh": -0.57, "parting_Al1–C10_Å": 4.45, "bonded": "Al to 2 Al and 1 Sc; Br to 1 Sc; C to 1 Al and 1 Sc; C to 1 Sc"}}, "at_the_top": {"bonds_to_the_slab_Å": {"Al1–Al(s)": [2.57, 2.87], "Al1–Sc(s)": [3.01], "Br2–Sc(s)": [2.87], "C10–Al(s)": [2.14], "C13–Sc(s)": [2.79]}, "own_bonds_Å": {"Al1–Br2": 2.4, "Al1–C3": 1.98, "C3–C6": 1.53, "C10–C13": 1.53}, "bader_charge_e": -1.19, "bader_charges_e": {"Al1": 1.09, "Br2": -0.78, "C3": -0.65, "C6": 0.03, "C10": -0.63, "C13": -0.04}, "work_function_eV": {"clean": 4.43, "with_it": 4.05}, "d_band_centre_of_the_bonded_atoms_when_clean_eV": 1.95, "largest_move_of_a_slab_atom_Å": 0.23, "wavenumbers_cm-1": "113i 42 48 54 82 85 95 100 123 160 190 208 237 249 276 334 348 494 568 601 880 899 930 939 977 989 1144 1159 1210 1229 1325 1346 1348 1390 1430 1436 1442 1471 2780 2824 2864 2868 2908 2923 2940 2955 2957 2978", "structure_Å": "Al1 0.00 0.00 2.13; Br2 -1.54 1.72 2.79; C3 0.42 -1.18 3.66; H4 -0.56 -1.51 4.04; H5 0.86 -0.57 4.47; C6 1.31 -2.40 3.37; H7 2.31 -2.11 3.00; H8 1.46 -3.03 4.27; H9 0.85 -3.05 2.60; C10 2.09 1.72 2.23; H11 1.81 2.78 2.38; H12 1.52 1.21 3.03; C13 3.57 1.51 2.55; H14 3.93 0.51 2.23; H15 4.20 2.30 2.07; H16 3.80 1.59 3.62; Sc(s) -1.45 1.46 -0.07; Al(s) 1.47 1.53 0.19; Al(s) 0.03 -1.06 -0.21; Sc(s) 4.36 1.47 -0.13"}}, "notes": ["No barrier was sought between the gas and its adsorbed state."], "run_times": ["a search for a fragment's poses with the learned potential PET-MAD (80 atoms): 858 s on 16 vCPUs (Intel Xeon).", "a search for a step's saddles with the learned potential PET-MAD (80 atoms): 1,113 s on 16 vCPUs (Intel Xeon).", "rev-vdW-DF2 search for a saddle and its ends in our DFT code, with the learned potential PET-MAD choosing the steps, 2 runs (80 atoms): 250 to 1,007 s each on 16 vCPUs (AMD EPYC, Intel Xeon).", "rev-vdW-DF2 relaxation of a slab in our DFT code (64 atoms): 17 s on 16 vCPUs (AMD EPYC).", "rev-vdW-DF2 single point on a slab in our DFT code, with a search for lower electronic states, 3 runs (64 to 80 atoms): 14 to 499 s each on 16 vCPUs (AMD EPYC, Intel Xeon).", "r²SCAN+rVV10 single point on a slab in our DFT code, with a search for lower electronic states, 2 runs (64 to 80 atoms): 59 to 180 s each on 16 vCPUs (AMD EPYC, Intel Xeon).", "optB88-vdW single point on a slab in our DFT code, with a search for lower electronic states, 2 runs (64 to 80 atoms): 23 to 100 s each on 16 vCPUs (AMD EPYC, Intel Xeon).", "RPBE single point on a slab in our DFT code, with a search for lower electronic states, 2 runs (64 to 80 atoms): 12 to 29 s each on 16 vCPUs (AMD EPYC, Intel Xeon).", "searches for saddles and their ends with a learned potential, and not DFT (80 atoms): 40 s on one shared H100.", "rev-vdW-DF2 force constants of an adsorbate by finite differences in our DFT code, 3 runs (80 atoms): 271 to 766 s each on 16 vCPUs (AMD EPYC)."]}